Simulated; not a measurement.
{"formula": "Sn2Ge2O7", "space_group": "P-1", "property": "spin–orbit splittings at the band edges", "method": {"name": "r²SCAN with spin–orbit coupling", "program": "dft", "known_error": "In our tests on 11 semiconductors with no atom heavier than tellurium, r²SCAN's split-off energies were typically 5% under the measured ones (in Carrier and Wei, arXiv:cond-mat/0403409), while its gaps are usually too narrow, and its spin splittings have had only one test against measurement (Sakano et al., arXiv:1205.3005)."}, "notes": ["The bands, and so the gap, were made self-consistent with spin–orbit coupling, with no atom moved.", "The crystal has an inversion, which with time reversal keeps every level twofold, so no band's spins are split.", "Coordinates of k are in the reciprocal axes of the conventional cell.", "The remaining notes are on the crystal's structure and ground state.", "The gap in r²SCAN is typically 20 to 30% too narrow, by our tests."], "values": {"r²SCAN_gap_without_the_coupling_eV": 2.38, "r²SCAN_gap_with_the_coupling_eV": 2.38, "valence_top_at": "near k = (0.46, 0.5, 0.46)", "conduction_bottom_at": "Γ", "valence_spin_splitting_meV": 0, "valence_spin_splitting_coefficient_α_eV_Å": 0, "conduction_spin_splitting_meV": 0, "conduction_spin_splitting_coefficient_α_eV_Å": 0}, "structure": {"cell": {"a": 6.834, "b": 6.854, "c": 13.157, "alpha": 80.64, "beta": 83.79, "gamma": 81.94}, "sites": [["Sn", "2i", 0.0761, 0.1871, 0.1388], ["Sn", "2i", 0.1417, 0.4125, 0.347], ["Sn", "2i", 0.3407, 0.259, 0.642], ["Sn", "2i", 0.4325, 0.7446, 0.1304], ["Ge", "2i", 0.064, 0.2904, 0.8728], ["Ge", "2i", 0.1432, 0.8919, 0.3693], ["Ge", "2i", 0.3527, 0.7721, 0.5761], ["Ge", "2i", 0.4402, 0.7947, 0.8014], ["O", "2i", 0.0534, 0.4753, 0.1817], ["O", "2i", 0.0439, 0.2541, 0.6334], ["O", "2i", 0.0781, 0.1284, 0.2992], ["O", "2i", 0.0977, 0.8812, 0.138], ["O", "2i", 0.1455, 0.2893, 0.9917], ["O", "2i", 0.1877, 0.9234, 0.4944], ["O", "2i", 0.2182, 0.7833, 0.8763], ["O", "2i", 0.2498, 0.5583, 0.6293], ["O", "2i", 0.2898, 0.23, 0.7979], ["O", "2i", 0.3661, 0.7669, 0.3153], ["O", "2i", 0.3899, 0.0903, 0.1443], ["O", "2i", 0.3807, 0.9309, 0.67], ["O", "2i", 0.4177, 0.2679, 0.4918], ["O", "2i", 0.4351, 0.4212, 0.2391]], "relaxed_in": "r²SCAN", "starting_structure": "a calculated one from the Materials Project"}, "ground_state": {"method": "r²SCAN", "program": "dft", "energy_above_hull_meV_per_atom": 88, "magnetic_order": "none"}, "notes_on_the_results": {"notes": ["Without the coupling, neither edge is a threefold level that lies clear of the other bands, so no split-off energy is given."]}, "run_times": {"this_property": ["r²SCAN+SOC single point with band energies (44 atoms, 18 k-points, with a search for the band edges over many further k-points): 73 s on 16 vCPUs (AMD EPYC)."]}}